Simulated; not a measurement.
{"formula": "C10H18Cu2N4O10", "space_group": "P-1", "property": "refractive index and optical absorption", "method": {"name": "r²SCAN+rVV10 by independent particles, moved to HSE06's gap, without excitons, local fields, phonons or spin–orbit coupling", "program": "dft", "known_error": "We have no test on magnets, and in our tests on 54 other crystals with direct gaps over 1.2 eV, it missed the refractive index measured below the gap by 3% on average."}, "notes": ["In a magnet one shift for all transitions is crude, and those within an ion's own shell, which colour many such crystals, are missing. Local fields would lower the index and the absorption most for light polarised perpendicular to its layers. In our tests on four layered semiconductors, that index less the one within the layers was 0.2 to 0.6 too high, so a large birefringence may be half the real one, and a small one many times too small or of the wrong sign.", "The onsets share the error of HSE06's gap. In our tests on nine magnetic oxides of copper, HSE06's gap was always wider than the measured one, by 1.4 eV on average.", "Coordinates of k are in the reciprocal axes of the conventional cell.", "The remaining notes are on the crystal's structure and ground state.", "r²SCAN binds monovalent Cu in oxides too weakly against divalent Cu and the metal, by about 0.1 eV for each Cu atom in our test against measurement. So it makes Cu₂O unstable against CuO and Cu, though the real one is stable.", "Without a U, the gap in r²SCAN+rVV10 of a compound with moments on an open d shell can be several times too narrow.", "r²SCAN+rVV10 can choose the wrong magnetic order, or give one to a crystal that really has none."], "caution": "The crystal's structure or ground state is in some doubt; see the notes after the results.", "structure": {"cell": {"a": 7.155, "b": 7.398, "c": 7.615, "alpha": 89.85, "beta": 77.56, "gamma": 81.79}, "sites": [["N", "2i", 0.0285, 0.2723, 0.1826], ["N", "2i", 0.382, 0.6568, 0.8007], ["H", "2i", -0.0376, 0.2915, 0.3154], ["H", "2i", 0.082, 0.3891, 0.1419], ["H", "2i", 0.1406, 0.1674, 0.1645], ["H", "2i", 0.1512, 0.6153, 0.3798], ["H", "2i", 0.1807, 0.0276, 0.4223], ["H", "2i", 0.1982, 0.4809, 0.5256], ["H", "2i", 0.3861, 0.6733, 0.6671], ["H", "2i", 0.385, 0.5199, 0.8235], ["H", "2i", 0.5043, 0.6901, 0.8322], ["Cu", "2i", 0.1545, 0.7974, 0.9605], ["C", "2i", 0.1571, 0.1885, 0.7374], ["C", "2i", 0.3214, 0.0183, 0.4559], ["C", "2i", 0.339, 0.0963, 0.6163], ["C", "2i", 0.4545, 0.8364, 0.1676], ["C", "2i", 0.4804, 0.9223, 0.3379], ["O", "2i", 0.0811, 0.3429, 0.7016], ["O", "2i", 0.0829, 0.0923, 0.8643], ["O", "2i", 0.241, 0.586, 0.4586], ["O", "2i", 0.2918, 0.8916, 0.1273], ["O", "2i", 0.4135, 0.278, 0.9185]], "relaxed_in": "r²SCAN+rVV10", "starting_structure": "a measured one from the Crystallography Open Database"}, "values": {"refractive_index_at_long_wavelengths": 1.68, "electronic_permittivity": 2.83, "refractive_index_at_589_nm": 1.71, "refractive_index_at_589_nm_by_polarisation": {"at 28° from b": 1.57, "at 30° from c": 1.76, "at 48° from a": 1.8}, "birefringence_at_long_wavelengths": 0.203, "birefringence_at_589_nm": 0.226, "abbe_number": 32, "onset_of_direct_absorption_at_1_per_μm_eV": 4.12, "onset_above_band_gap_eV": 0.23, "onset_of_direct_absorption_at_10_per_μm_eV": 5.02, "direct_absorption_at_589_nm_per_μm": 0, "efficiency_of_an_ideal_solar_cell_0.5_μm_thick_by_direct_absorption_percent": 0.0}, "ground_state": {"method": "r²SCAN+rVV10", "program": "dft", "energy_above_hull_meV_per_atom": 117, "magnetic_order": "ferromagnetic", "kind_of_order_is_decided_in_this_method": false}, "notes_on_the_results": {"notes": ["Every transition is moved up by 1.91 eV, which makes the least direct gap 4.12 eV, as in HSE06. The band gap in HSE06 is 3.89 eV, and without a phonon or the flip of a spin nothing is absorbed between the two.", "The transition across r²SCAN+rVV10's least direct gap, at a point near k = (0.42, 0.29, 0.47), is weak: its Kane energy 2|p|²/m is 0.05 eV, as a mean over polarisations. The first transition at that point whose mean Kane energy is 1 eV or more lies 2.32 eV higher.", "Some polarisation reaches 1 per μm at 4.12 eV, and at 4.51 eV all of them do, a spread of 0.39 eV. The first polarisation lies at 52° from a and the last at 44° from b, 65° apart. In between, the strongest absorption falls back to 0.04 per μm, at 4.42 eV.", "Up to 11 eV, the mean ε₂, smoothed, has 6 peaks, of which the lowest in energy and the most prominent are 0.51 at 5.0 eV, 3.0 at 6.3 eV, 1.8 at 7.4 eV and 1.9 at 8.6 eV.", "The remaining notes are on the crystal's structure and ground state.", "The magnetic order is undecided, since the lowest states are too close to rank with confidence.", "The gap depends on the order: in r²SCAN+rVV10 and on the same k-points, another state, with opposed spins and no net moment, has a gap that is 0.09 eV wider."]}, "run_times": {"this_property": ["HSE06 single point with band energies (44 atoms, 3×3×3 k-mesh, bands at 9 k-points, spin-polarised): 2.2 min on 16 vCPUs (AMD EPYC).", "r²SCAN+rVV10 single point with independent-particle optics, 2 runs (44 atoms, 120 k-points, spin-polarised): 98 s (1 k-point for the optics, 56 empty bands) and 27 min (100 empty bands) on 16 vCPUs (AMD EPYC).", "Together these used 8.4 vCPU-hours."]}}